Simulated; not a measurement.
{"formula": "ScTaB4", "space_group": "Immm", "property": "relaxed structure and formation energy", "method": {"name": "r²SCAN", "program": "dft", "known_error": "On alloys and other crystals with few anions or none in our tests, it missed measured formation enthalpies by 0.05 eV per atom and volumes by 1.5% on average. Its competing phases and elements may have used one too. Put on one zero, their energies agreed within 0.13 meV per atom in nine of ten, but about one magnetic run in fifty ended in another state."}, "notes": ["A learned potential took the relaxation's first steps, and DFT finished it. No distortion of lower symmetry was looked for, except any that an order of spins or orbitals brings, so the crystal may be unstable against one.", "The values with spin–orbit coupling rest on a further run, with no atom moved. All the others leave it out.", "The hull is built from a list of measured and predicted phases of these elements, in the same method. Most of those were relaxed by a learned potential and then loosely by DFT, which in a few left the potential's cell as it was.", "In our tests the cohesive energies of 22 transition metals missed by 0.4 eV per atom on average, and a compound carries its elements' errors in proportion.", "The states at the Fermi level are averaged over about 0.1 eV."], "values": {"formation_energy_eV_per_atom": -0.948, "energy_above_hull_meV_per_atom": 0, "cohesive_energy_eV_per_atom": 7.07, "band_gap_eV": 0.0, "states_at_fermi_level_per_eV_per_atom": 0.11, "unenhanced_sommerfeld_coefficient_mJ_per_K2_per_mol_of_atoms": 0.27, "density_g_per_cm3": 7.96, "volume_Å3_per_atom": 9.36, "magnetic_order": "none", "formation_energy_with_spin_orbit_eV_per_atom": -0.946, "band_gap_with_spin_orbit_eV": 0.0, "states_at_fermi_level_with_spin_orbit_per_eV_per_atom": 0.11, "dimensions_of_bonding": 3, "is_polar": false, "nearest_neighbours_Å": {"B–B": 1.77, "Sc–B": 2.45, "Ta–B": 2.46}, "neighbours": {"Sc": "12 B (8 at 2.45 and 4 at 2.47 Å), 6 Ta (4 at 3.09 and 2 at 3.39 Å) and 2 Sc at 3.09 Å", "Ta": "12 B (4 at 2.46 and 8 at 2.47 Å), 6 Sc (4 at 3.09 and 2 at 3.39 Å) and 2 Ta at 3.09 Å", "B": "3 B (1 at 1.77 and 2 at 1.79 Å), 3 Sc (2 at 2.45 and 1 at 2.47 Å) and 3 Ta (1 at 2.46 and 2 at 2.47 Å)"}, "lowest_mixture_of_other_formulas": [{"formula": "Sc2TaB6", "space_group": "P6/mmm", "share_of_atoms": 0.5, "formation_energy_eV_per_atom": -0.957, "structure_is_from": "Alexandria"}, {"formula": "ScTa2B6", "space_group": "R-3m", "share_of_atoms": 0.5, "formation_energy_eV_per_atom": -0.892, "structure_is_from": "our own calculations"}], "energy_above_that_mixture_meV_per_atom": -23}, "structure": {"cell": {"a": 3.092, "b": 5.355, "c": 6.784}, "sites": [["Sc", "2a", 0, 0, 0], ["Ta", "2c", 0.5, 0.5, 0], ["B", "8l", 0, 0.3345, 0.2513]], "relaxed_in": "r²SCAN", "before_relaxation": {"source": "a calculated one, made by putting other elements into a structure from the Materials Project or the Crystallography Open Database and relaxing it with the learned potential PET-OMat", "space_group": "Immm", "cell": {"a": 3.109, "b": 5.373, "c": 6.78}, "sites": [["Sc", "2a", 0, 0, 0], ["Ta", "2c", 0.5, 0.5, 0], ["B", "8l", 0, 0.3345, 0.2513]]}}, "notes_on_the_results": {"notes": ["The formation energy is relative to hcp Sc (ferromagnetic in r²SCAN, unlike the real metal; the moments lower it by about 40 meV per atom), bcc Ta and α-rhombohedral B.", "Another structure of this formula, one from our own calculations in space group Pmmm, lies 8 meV per atom above the crystal.", "The relaxed crystal is itself among the listed phases, one from Alexandria.", "No lower state came from starting with parallel spins.", "Its electrons could fill whole bands, but these overlap the next by at least 0.98 eV."]}, "run_times": {"relaxation_and_ground_state": ["The learned potential PET-MAD, first guess at the structure, which DFT may not use (6 atoms): 11 s on 4 vCPUs (AMD EPYC).", "r²SCAN single point, 5 runs (6 atoms): from 6 s (576 k-points, light settings) to 16 s (576 k-points, spin-polarised, light settings) on 4 vCPUs (AMD EPYC), summing to 52 s.", "r²SCAN relaxation (6 atoms, 720 k-points, 6 steps): 11 s on 4 vCPUs (AMD EPYC).", "r²SCAN single point with band energies (6 atoms, 864 k-points, bands at 597 k-points): 10 s on 16 vCPUs (AMD EPYC).", "r²SCAN single point with density of states (6 atoms, 360 k-points, 2,880-point k-mesh for the density of states): 16 s on 4 vCPUs (AMD EPYC).", "r²SCAN+SOC single point with density of states (6 atoms, 360 k-points, 2,880-point k-mesh for the density of states): 18 s on 16 vCPUs (AMD EPYC).", "Together these used 13 vCPU-minutes."]}}